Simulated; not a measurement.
{"formula": "Ta5CrFe4", "space_group": "P4/mmm", "property": "electric field gradients and quadrupole couplings", "method": {"name": "r²SCAN", "program": "dft", "known_error": "In our tests on 74 crystals, none a known magnet or with a U, 83 quadrupole couplings lay typically 10% from the measured ones, but small ones can be far off, and in four salts with nearly degenerate d orbitals Fe's Mössbauer splittings were mostly 1.6 to 3 times too large."}, "notes": ["The gradients are for atoms at rest. Vzz is the tensor's principal value of largest size. A coupling is the size of eQVzz/h, for the isotope's tabulated quadrupole moment Q (Stone, IAEA, INDC(NDS)-0833, 2021). A site's number counts its element's sites in the structure's order.", "Spin–orbit coupling is left out, which can move the gradients at and beside Ta. In our tests it moved some heavy elements' by next to nothing, and Bi's in Bi₂Se₃ by over half.", "The gradients are those of the magnetic state, whose order, uneven filling of the orbitals or slight distortion can give a site a gradient or an asymmetry that the structure's symmetry forbids. Where it makes a site's atoms differ, the largest is given. An NQR line leaves out the hyperfine field of that order, which would split it.", "The remaining notes are on the crystal's structure and ground state.", "r²SCAN puts the magnetic metals Cr, Fe and Co too low in energy beside many of their compounds, so one that has been made can seem unstable, most of all where that element is among its competing phases.", "r²SCAN can give a metal moments that are too large, or that the real one lacks, and can choose the wrong order."], "structure": {"cell": {"a": 3.063, "c": 15.338}, "sites": [["Ta", "1a", 0, 0, 0], ["Ta", "2g", 0, 0, 0.2001], ["Ta", "2g", 0, 0, 0.4002], ["Cr", "1d", 0.5, 0.5, 0.5], ["Fe", "2h", 0.5, 0.5, 0.1004], ["Fe", "2h", 0.5, 0.5, 0.299]], "relaxed_in": "r²SCAN", "starting_structure": "a calculated one from the Alexandria database"}, "values": {"sites": {"Ta1": {"Vzz_1e21_V_per_m2": 0.0}, "Ta2": {"Vzz_1e21_V_per_m2": 1.01, "asymmetry": 0.0, "isotope": "181Ta", "quadrupole_coupling_size_MHz": 77.3, "highest_NQR_line_MHz": 16.6}, "Ta3": {"Vzz_1e21_V_per_m2": 1.3, "asymmetry": 0.0, "isotope": "181Ta", "quadrupole_coupling_size_MHz": 99.7, "highest_NQR_line_MHz": 21.4}, "Cr": {"Vzz_1e21_V_per_m2": 2.1, "asymmetry": 0.0, "Vzz_axis": "along c", "isotope": "53Cr", "quadrupole_coupling_size_MHz": 7.62, "highest_NQR_line_MHz": 3.81}, "Fe1": {"Vzz_1e21_V_per_m2": -0.06, "asymmetry": 0.0}, "Fe2": {"Vzz_1e21_V_per_m2": -1.15, "asymmetry": 0.0}}}, "ground_state": {"method": "r²SCAN", "program": "dft", "energy_above_hull_meV_per_atom": 49, "magnetic_order": "ferrimagnetic"}, "notes_on_the_results": {"notes": ["By Löwdin's projections, Cr's d orbitals hold 5.31 electrons, and dxy + dx²−y² − (dxz + dyz)/2 − dz² is 0.00, with z along the axis of Vzz. These counts move charge from anions to cations, so they compare only between sites with like neighbours, and to about 0.03 electron. A positive imbalance makes Vzz more positive, but uneven p orbitals, which aren't counted, often outweigh it.", "At Ta1, Vzz is under 0.005 in size, and is counted as zero.", "At Ta2, Ta3, Fe1 and Fe2, a coarser mesh of k-points may change the gradient by up to a quarter, or by 0.04 × 10²¹ V/m² where it is small."]}, "run_times": {"this_property": ["r²SCAN single point with electric field gradients, 2 runs (10 atoms, spin-polarised): 49 s (1,350 k-points) and 66 s (2,888 k-points) on 16 vCPUs (AMD EPYC).", "r²SCAN single point (10 atoms, 676 k-points, spin-polarised): 30 s on 16 vCPUs (AMD EPYC).", "Together these used 39 vCPU-minutes."]}}